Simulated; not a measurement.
{"formula": "NaYPuCl6", "space_group": "P-31c", "property": "orbital make-up of the electronic states", "method": {"name": "r²SCAN+U (U = 1 eV on Pu), with Löwdin's projections of the states", "program": "dft", "known_error": "We haven't tested it with a U on an f shell, and without a U another choice of orbitals often changes a share by 10 to 60% of itself, and typically moves a centre by 0.1 eV, or by 0.3 for an early metal's d and 0.7 for a metal's p."}, "notes": ["The DFT code projects the states on free atoms' orbitals, made orthogonal by Löwdin's method, and our own script averages over energy, so counts and shares are approximate.", "A shell's centre is the mean energy of the middle 80% of its filled states, over all its element's atoms, and its marks are the means around their 10% and 90% points. Its count includes its share of the bonds, so a formally empty shell has one too.", "The U lowers the filled states of the shell that it acts on and raises the empty ones, so these figures depend on its size.", "In reality the 5f states of Pu are much changed by spin–orbit coupling and by correlation, which are left out, so their figures are only a rough guide.", "The shares of the highest filled and the lowest empty state are means over any states that are degenerate with them. Those within 0.3 eV can differ, since a flatter band nearby can outweigh that state.", "The rest of the states lies in shells that aren't named, such as most elements' outer s, or in no orbital, as between the atoms. Most metals' empty p shells aren't projected on, so their neighbours' counts and shares take in part of that weight.", "The d shells of Y and Pu are wide enough to take in part of the neighbours' states, so their weight in the filled states can be too high.", "The remaining notes are on the crystal's structure and ground state.", "The ground state's two gaps alone don't show whether spin–orbit coupling has inverted the bands.", "With spin–orbit coupling a gap in r²SCAN+U is usually too narrow, unless the bands are inverted, so it needn't be nearer the real one than the gap without.", "r²SCAN+U can choose the wrong magnetic order, or give one to a crystal that really has none."], "caution": "The crystal's structure or ground state is in some doubt; see the notes after the results.", "structure": {"cell": {"a": 6.948, "c": 12.38}, "sites": [["Na", "2c", "1/3", "2/3", 0.25], ["Y", "2d", "2/3", "1/3", 0.25], ["Pu", "2b", 0, 0, 0], ["Cl", "12i", 0.0149, 0.3558, 0.6292]], "relaxed_in": "r²SCAN+U (U = 1 eV on Pu)", "starting_structure": "a calculated one from the Alexandria database"}, "values": {"filled_shells": {"Y 4d": {"electrons_per_atom": 1.3, "centre_eV": -6.26, "lower_mark_eV": -6.7, "upper_mark_eV": -4.8}, "Pu 6d": {"electrons_per_atom": 0.8, "centre_eV": -6.13, "lower_mark_eV": -6.8, "upper_mark_eV": -5.2}, "Pu 5f": {"electrons_per_atom": 6.0, "centre_eV": -0.37, "lower_mark_eV": -0.8, "upper_mark_eV": 0.0}, "Cl 3p": {"electrons_per_atom": 5.5, "centre_eV": -5.73, "lower_mark_eV": -6.7, "upper_mark_eV": -4.9}}, "shares_within_0.3_eV_of_the_valence_band_top_percent": {"Pu 5f": 97, "Y 4d": 1, "Cl 3p": 1, "the rest": 1}, "shares_within_0.3_eV_of_the_conduction_band_bottom_percent": {"Y 4d": 73, "Pu 6d": 11, "Cl 3p": 6, "Pu 5f": 3, "the rest": 7}, "shares_of_the_highest_filled_state_percent": {"Pu 5f": 97, "Cl 3p": 2, "the rest": 1}, "shares_of_the_lowest_empty_state_percent": {"Y 4d": 67, "Pu 6d": 19, "Cl 3p": 4, "the rest": 10}, "other_spins_edge_below_the_valence_band_top_eV": 4.7, "other_spins_edge_above_the_conduction_band_bottom_eV": 0.19, "top_and_bottom_have_opposite_spins": false}, "ground_state": {"method": "r²SCAN+U", "program": "dft", "energy_above_hull_meV_per_atom": 21, "magnetic_order": "ferromagnetic", "kind_of_order_is_decided_in_this_method": false}, "notes_on_the_results": {"notes": ["Energies are from the valence-band top, and states are counted down to −12 eV, or −17 for Y 4d, Pu 6d and Cl 3p. A shell may have gaps between its marks, so its centre is a mean and needn't be a level. Weight in a distant band can pull a mark far out, and the centre too.", "The remaining notes are on the crystal's structure and ground state.", "The ground state's moments on plutonium are the spins alone, without the orbital moments that spin–orbit coupling brings. The real moments on plutonium, and their order, may be quite different, or they may vanish.", "The magnetic order is undecided, since the lowest states are too close to rank with confidence.", "The gap depends on the order: in r²SCAN+U and on the same k-points, another state, with opposed spins and no net moment, has a gap that is 0.07 eV wider.", "The electrons with a U may settle in several states, and this is the lowest that a search found in this cell."]}, "run_times": {"this_property": ["r²SCAN+U single point with density of states (18 atoms, 75 k-points, 405-point k-mesh for the density of states, spin-polarised): 77 s on 16 vCPUs (Intel Xeon)."]}}